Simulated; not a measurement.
{"formula": "CaGeBr4", "space_group": "C2", "property": "effective masses", "method": {"name": "r²SCAN+rVV10 without spin–orbit coupling or phonons, as the bare bands' conductivity masses, averaged over each edge's carriers at 300 K", "program": "The DFT code and BoltzTraP2 26.3.1", "known_error": "In our tests against HSE06 with spin–orbit coupling, r²SCAN's mean masses were 8% off for the electrons of 12 semiconductors and 13% off for the holes of nine, which were mostly too light."}, "notes": ["The layers lie in the bc plane.", "A carrier's mass is the harmonic mean over directions.", "The distance to the next band is the least at one k-point, among the states within 0.1 eV of the edge.", "Coordinates of k are in the reciprocal axes of the conventional cell.", "The remaining notes are on the crystal's structure and ground state.", "The gap of a halide in r²SCAN+rVV10 is typically 25 to 35% too narrow, by our tests."], "values": {"electron_mass_mₑ": 0.59, "electron_masses_by_direction_mₑ": {"along b": 0.29, "at 16° from [10−1]": 0.84, "at 25° from [101]": 2.0}, "electron_mass_within_layers_mₑ": 0.45, "electron_density_of_states_mass_mₑ": 0.75, "effective_density_of_conduction_states_at_300_K_per_cm3": 1.6e+19, "conduction_bottom_at": "zone-boundary point k = (1, 0, 0)", "distance_to_the_next_conduction_band_eV": 0.78, "hole_mass_mₑ": 1.3, "hole_masses_by_direction_mₑ": {"at 19° from [10−1]": 0.84, "along b": 1.2, "at 22° from [101]": 2.8}, "hole_mass_within_layers_mₑ": 1.1, "hole_density_of_states_mass_mₑ": 2.2, "effective_density_of_valence_states_at_300_K_per_cm3": 8.4e+19, "valence_top_at": "near k = (0, 0.33, 0)", "distance_to_the_next_valence_band_eV": 1.09}, "structure": {"cell": {"a": 14.352, "b": 4.17, "c": 7.132, "beta": 119.47}, "sites": [["Ca", "2a", 0, 0, 0], ["Ge", "2b", 0, 0.5376, 0.5], ["Br", "4c", 0.1253, 0.5026, 0.9524], ["Br", "4c", 0.1269, 0.9619, 0.4656]], "relaxed_in": "r²SCAN+rVV10", "starting_structure": "a calculated one from the Open Quantum Materials Database"}, "ground_state": {"method": "r²SCAN+rVV10", "program": "dft", "energy_above_hull_meV_per_atom": 7, "magnetic_order": "none"}, "run_times": {"this_property": ["r²SCAN+rVV10 single point with band energies, 2 runs (6 atoms, 48 k-points): 11 s (bands at 1 k-point) and 20 s (bands at 85 k-points) on 4 vCPUs (Intel Xeon).", "r²SCAN+rVV10 single point with band energies, 4 runs (6 atoms, 48 k-points): from 6 s (bands at 320 k-points) to 9 s (bands at 256 k-points) on 16 vCPUs, summing to 30 s.", "BoltzTraP2, band interpolation and Boltzmann transport (6 atoms, 2 bands, 604 irreducible k-points): 8 s on 4 vCPUs (AMD EPYC).", "Together these used 11 vCPU-minutes."]}}